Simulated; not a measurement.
{"formula": "CdBeTe2", "space_group": "P-4m2", "property": "spin–orbit splittings at the band edges", "method": {"name": "r²SCAN with spin–orbit coupling", "program": "dft", "known_error": "In our tests on 11 semiconductors with no atom heavier than tellurium, r²SCAN's split-off energies were typically 5% under the measured ones (in Carrier and Wei, arXiv:cond-mat/0403409), while its gaps are usually too narrow, and its spin splittings have had only one test against measurement (Sakano et al., arXiv:1205.3005)."}, "notes": ["The bands, and so the gap, were made self-consistent with spin–orbit coupling, with no atom moved.", "Coordinates of k are in the reciprocal axes of the conventional cell.", "The remaining notes are on the crystal's structure and ground state.", "The gap in r²SCAN+rVV10 is typically 20 to 30% too narrow, by our tests.", "With spin–orbit coupling a gap in r²SCAN+rVV10 is usually too narrow, so it needn't be nearer the real one than the gap without."], "caution": "Some of these results are doubtful; see the notes after them.", "structure": {"cell": {"a": 4.233, "c": 6.265}, "sites": [["Cd", "1a", 0, 0, 0], ["Be", "1c", 0.5, 0.5, 0.5], ["Te", "2g", 0, 0.5, 0.2901]], "relaxed_in": "r²SCAN+rVV10", "starting_structure": "a calculated one from the Open Quantum Materials Database"}, "values": {"r²SCAN_gap_without_the_coupling_eV": 1.93, "r²SCAN_gap_with_the_coupling_eV": 1.66, "valence_top_at": "Γ", "conduction_bottom_at": "near k = (0.49, 0.49, 0)", "valence_spin_splitting_meV": 0, "valence_spin_splitting_coefficient_α_eV_Å": 0.07, "conduction_spin_splitting_meV": 4, "conduction_spin_splitting_coefficient_α_eV_Å": 0.18}, "ground_state": {"method": "r²SCAN+rVV10", "program": "dft", "energy_above_hull_meV_per_atom": 57, "magnetic_order": "none"}, "notes_on_the_results": {"notes": ["Without the coupling, the valence edge at Γ has three levels within 563 meV. With it, the second pair of levels there lies 282 meV lower than the first, and the third 1.13 eV lower. The closest fit to one threefold level has a split-off energy of 851 meV. That doesn't count as a value, since levels so far apart may be unrelated, and fit by chance.", "Without the coupling, the conduction edge isn't a threefold level that lies clear of the other bands, so it gets no split-off energy.", "Spins at the valence edge: the band's two branches lie within 1 meV of each other. Near Γ they part by 2αk, with a linear coefficient α of 0.07 eV Å across [0 0 1] and next to nothing along it. The two branches carry next to no spin.", "Spins at the conduction edge: the band's two branches lie 3.9 meV apart. The edge lies 0.011 Å⁻¹ from M, where time reversal makes them meet, and under 1 meV lower than the band there. Near M they part by 2αk, with a linear coefficient α of 0.18 eV Å across [0 0 1] and next to nothing along it. The spins turn the opposite way to k as k goes round the point, in Dresselhaus's pattern. Their component along any one axis makes up at most 50% of their squared length, with each direction of k weighted by its splitting squared. Rashba's pattern makes up 0% of the spins' squared length, with the same weights.", "The remaining notes are on the crystal's structure and ground state.", "Another structure of this formula, one built by analogy in space group I-42d, lies 39 meV per atom below the crystal."]}, "run_times": {"this_property": ["r²SCAN single point, 2 runs (4 atoms): 5 s (96 k-points) and 9 s (384 k-points) on 4 vCPUs (AMD EPYC).", "r²SCAN single point with band energies, 2 runs (4 atoms, 96 k-points): 7 s (bands at 22 k-points) and 12 s (bands at 78 k-points) on 4 vCPUs (AMD EPYC).", "r²SCAN+SOC single point with band energies (4 atoms, 96 k-points, with a search for the band edges over many further k-points): 7 s on 16 vCPUs (AMD EPYC).", "Together these used 4.1 vCPU-minutes."]}}